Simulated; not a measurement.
{"film": "amorphous In–Ga–Zn oxide (In:Ga:Zn = 2:2:1)", "defect": "a proton", "series": "Protons in whole cells of amorphous In–Ga–Zn oxides, from film to film", "method": "Plane-wave PAW DFT in our DFT code, at the one k-point (¼, ¼, ¼) and at the film's own fixed lattice. r²SCAN found the structures, with the middle of a smooth cutoff at 330 eV in the searches and then at 540 eV. HSE06, DD-PBE0 and HISS are single points at those structures, at 510 eV. DD-PBE0 has 1/ε∞ = 0.278 of exact exchange, by the film's calculated ε∞, and HISS is a double range-separated hybrid. An even number of electrons was relaxed without spin, and then tested for a lower magnetic state in r²SCAN, but not in the hybrids. \"HSE06, relaxed\" has each structure converged again in HSE06. The search alone was at the k-point (½, ½, ½). A site is named by the metals about its O in the perfect film. The proton was relaxed from three starts on every O, and from more on the lower ones, with no anneal of the film. The hydride was relaxed in holes throughout the cell, and again about the lowest. A minimum or a hop wasn't kept if its atoms that move over 0.5 Å are 20 or more, and form a chain across the cell, and so join their own images. A glass can relax for good when it's disturbed. So at low or limiting minima the defect was undone and the film relaxed, and any gain of over 0.05 eV was added back there, and at each minimum that is nearer to that film than to the first. That test can miss a gain, so a low site may still owe some of its depth to one. It can also find a gain that a form hadn't taken, which puts that form too high. At −1, H was also searched throughout the cell as a hydroxyl beside two electrons that metals trap, mostly by drawing two metals together as the O between them made way. That search was at (¼, ¼, ¼), and passed over any form whose undoing left the glass itself lower. Each such form has its own correction for images. It had no hops, so how fast it arises is unknown. Hops between those minima were then tried in rounds, the likeliest to carry the flow first, by nudged elastic bands or from guessed saddles, and each saddle was converged and relaxed down both sides. It gets the lesser of their gains, and lies no lower than either. A converged elastic band also joins its own ends, at its top, and a low one that failed to was run longer, with twice the images. A band can step over a narrow saddle or a gain, or pass through a minimum or a hop that spans the cell, and so may join its ends too low. The search paired only minima whose O lie within 3.5 Å in the perfect film, and tried at most two hops between two O. But the film can shift two O together, so a last stage also allowed pairs whose O lie further apart, and any hop that was guessed to be low. It tried those that were likely to lower the way across, in up to six rounds. The long-range barrier is the top of the lowest way that was found from a site to its own periodic image, over the cell's lowest site, without the zero-point energy. The diffusivity D is that of one defect in equilibrium on the whole periodic network, as the mean of three axes. The search aims at the lowest way in any direction, so D is often that of one channel, which repeats from cell to cell. Rates are from harmonic transition-state theory with quantum modes and no thermal expansion, times Skodje and Truhlar's tunnelling factor for a parabolic barrier. A prefactor is one saddle's rate divided by exp(−barrier/kT), so it includes the zero-point energy, which the barrier leaves out. Every method's rate has r²SCAN's prefactor, in which any other mode within 15 cm⁻¹ of zero counts as 15. The modes are the whole cell's, at the search's settings. A site's share of the time includes its vibrations' free energy, and a rate from the lowest site counts only for that site's share. Only the sites and saddles that matter most were converged at 540 eV, and have their own hybrids and modes. The rest keep the search's energies, moved as those moved on average, though a hybrid can reorder them by a few tenths of an eV. A linear fit of ours, of the hybrids' energies to interatomic distances, then picked any further minima of charge +1 that a hybrid might put under the lowest, and up to three of those were converged too. One was passed over if it lay in another relaxed film, or if its own or a neighbour's undoing showed a gain in r²SCAN, or by that fit one of over half its depth in a hybrid. No value is the fit's. It also picked saddles to converge, where their assumed heights made a hybrid's way across seem too low or too high. A step's free energy is never taken as lower than that of either end. Where unconverged minima more than halved D in that way, the weightiest were converged too. A missed hop would make D too low, and a missed deeper site too high. A real film also has rarer and deeper sites than one cell, and other defects that trap, so fewer defects should move more slowly there. A formation energy has the Fermi level at the same method's conduction edge, with the atoms at rest, counts O from ½O₂ and H from ½H₂, and has Kumagai and Oba's correction for a charge's images, as the mean over the cell's converged structures at that charge. The level is the Fermi level at which the lowest forms that were found at the two charges tie, wherever they lie in the cell. It's counted from that edge, so one in the gap is negative. D at the edge is for the Fermi level at the conduction edge, if the proton freely becomes the cell's lowest hydride or, where that was searched, its lowest hydroxyl beside two trapped electrons, which are assumed not to move. It counts H's own three modes in each. A hydride can in fact hop, which may raise it by several decades where the (+1/−1) level is in the gap, while a lower form at −1 would lower it. In, Ga and Zn count as bonded to O within 2.65, 2.35 and 2.5 Å, and to H within 2.45, 2.2 and 2.25. A bond to O is broken or made if it passes that by 0.15 Å on both sides.", "film's_making": "The film is modelled by 8 cubic, periodic and stoichiometric cells of 168 atoms, with no surface and no hydrogen of their own. A learned potential cooled each from a melt, at 10 K/ps from 1,900 to 700 K, at no pressure. r²SCAN relaxed the cells to zero pressure, though a cube keeps a shear stress of about 1 GPa, and aged them: it put a vacancy (neutral, and +2) or a proton at each O, or a hydride beside each metal atom, relaxed, undid that and relaxed again, and kept any form that was over 0.04 eV lower with no O–O or metal–metal bond. A wider search can still find lower ones. A sputtered or ALD film isn't made so, and its structure may differ.", "known_errors": "In six cells of different compositions, r²SCAN's search went on with more starts at every O and about 70% more hops, but within its limits on which minima it pairs. That moved the barrier by at most 0.04 eV (3%), and D at 300 °C by at most 0.4 of a decade. An anneal by a learned potential, of 32 ps at up to 900 K, then led to a deeper site in two, by 0.12 and 0.18 eV (9 and 15% of the barrier, and about a decade in D), or in all six, by up to 0.5, if changes that span the cell count. In 14 cells the lowest site and the two weightiest saddles were converged again in a cell eight times as large, in r²SCAN at the lower cutoff and with no new search. The heights of 27 saddles moved by 0.12 eV (root mean square; 9% of the mean barrier), and by up to 0.3, while 1 didn't converge. None of those cells was of lowered density. Some of a site's depth in a hybrid may be a gain of the film's that r²SCAN lacks. The remaining tests were of single hops in such films. At the full cutoff and with opposite finite differences, 12 hops' r²SCAN prefactors moved by 0.08 of a decade (root mean square; 20%), but the harmonic approximation itself wasn't tested. At the same structures, 31 r²SCAN barriers differed in VASP by 0.05 eV (root mean square; 6%). Against the RPA at the same structures, 36 barriers of defects with H were on average 12% lower in r²SCAN, and 7 to 8% in HSE06 and DD-PBE0, while HISS's scattered by 12%. For 24 of bare vacancies, the root mean square difference was 5% in HSE06 and DD-PBE0, 10% in r²SCAN and 14% in HISS.", "lab_check": "For H⁺ in crystalline In₂O₃, HSE06's diffusivity at 450 °C was 6 times the measured one, within our bar of 30 times, but its activation energy was 44% (0.21 eV) too high, which misses our bar of 25%. In amorphous InGaZnO₄, HSE06's diffusivity (a geometric mean of eight cells) was off from four measured ones by a factor of 12 (from the logarithms' root mean square), within the bar of 30, being about 12 times too low at 100 °C and 19 times too high at 400. Its activation energy was 54% (0.44 eV) over the slope through those four, which misses the bar of 25%, and the other methods' were 46 to 68% over. The search was widened after the first comparison, in which HSE06 had a factor of 14 and 61%. The four are from one study, by way of a later paper's figure, of films rich in H whose ratio we took to be 1:1:1, and don't lie on one line: deuterium's slope up to 200 °C is 0.89 eV, and H's from 300 °C is 1.29. In crystalline ZnO, where we set no bar as measured slopes disagree, HSE06's diffusivity at 300 °C was about 85 times two measured ones, which traps may lower. Models of films' anneals and transistors' drift that were built on like calculations have missed their tests against measurements.", "cell": {"name": "cell 7", "atoms": "In28 Ga28 Zn14 O98", "side_Å": 12.85, "film's_density_g/cm³": 5.88, "defects_per_cm³": "5e+20"}, "search": "438 relaxations and 381 tried hops (21 of them in the last stage) gave 348 minima and 281 saddles that were kept. Of those, 7 sites and 20 tops were converged at 540 eV and kept, which in r²SCAN at 300 °C have 97% of the defect's time and 68% of the resistance. The main ones are given.", "lowest_sites": [{"site": "O 110 (In2Zn)", "hydrogen": [{"nearest_O_Å": 0.995, "next_O_Å": 1.72, "between_those_O_Å": 2.66, "nearest_O's_metals": "In at 2.02 Å (5 O), In at 2.18 Å (6 O)", "Bader_charge_e": 0.63}], "film's_change": {"furthest_move": "Ga by 0.90 Å", "move_over_0.5_Å": "2 Ga and 2 Zn", "bonds_broken": "2 Ga–O and 2 Zn–O", "bonds_made": "2 Ga–O and 1 Zn–O"}, "over_the_lowest_eV": {"r²SCAN": 0.0, "HSE06": 0.0, "DD-PBE0": 0.0, "HISS": 0.07, "HSE06, relaxed": 0.0}, "share_of_the_defect's_time_in_r²SCAN": {"100 °C": "86%", "400 °C": "49%"}}, {"site": "O 151 (InZn2)", "hydrogen": [{"nearest_O_Å": 0.979, "next_O_Å": 1.95, "between_those_O_Å": 2.91, "nearest_O's_metals": "Zn at 2.02 Å (4 O), In at 2.12 Å (5 O)", "Bader_charge_e": 0.59}], "film's_change": {"furthest_move": "Zn by 0.65 Å", "move_over_0.5_Å": "1 Zn", "bonds_broken": "1 Zn–O"}, "over_the_lowest_eV": {"r²SCAN": 0.09, "HSE06": 0.07, "DD-PBE0": 0.06, "HISS": 0.09, "HSE06, relaxed": 0.07}, "share_of_the_defect's_time_in_r²SCAN": {"100 °C": "6%", "400 °C": "15%"}}, {"site": "O 151 (InZn2)", "hydrogen": [{"nearest_O_Å": 0.983, "next_O_Å": 1.82, "between_those_O_Å": 2.78, "nearest_O's_metals": "Zn at 1.99 Å (4 O), In at 2.12 Å (6 O)", "Bader_charge_e": 0.6}], "film's_change": {"furthest_move": "Zn by 1.08 Å", "move_over_0.5_Å": "2 Zn, 1 In and 1 O", "bonds_broken": "1 In–O and 2 Zn–O", "bonds_made": "3 In–O and 1 Zn–O"}, "over_the_lowest_eV": {"r²SCAN": 0.14, "HSE06": 0.07, "DD-PBE0": 0.04, "HISS": 0.0, "HSE06, relaxed": 0.07}, "share_of_the_defect's_time_in_r²SCAN": {"100 °C": "0%", "400 °C": "1%"}}], "lowest_way_across_in_r²SCAN": {"steps": 22, "sites": "O 125 (InGa2Zn), O 146 (Ga2Zn), O 120 (InGa2), O 100 (In2Ga), O 136 (In2Ga), O 110 (In2Zn), O 119 (InGaZn), O 80 (InGaZn), O 127 (In2Zn), O 97 (InGa2), O 78 (In2Ga), O 125 (InGa2Zn)"}, "limiting_steps": [{"step": "the proton turns on its O", "top": "a saddle", "sites": ["GaZn2"], "H_moves_Å": 2.1, "film's_change": {"furthest_move": "Zn by 0.67 Å", "move_over_0.5_Å": "1 Zn and 1 Ga", "bonds_broken": "2 Ga–O and 1 Zn–O", "bonds_made": "1 Ga–O and 1 Zn–O"}, "hydrogen": [{"nearest_O_Å": 0.962, "next_O_Å": 2.17, "between_those_O_Å": 3.06, "nearest_O's_metals": "Ga at 1.87 Å (4 O), Zn at 2.00 Å (4 O)", "Bader_charge_e": 0.56}], "atoms_within_3.5_Å_of_the_moving_H_xyz": "H 0.00 0.00 0.00; O -0.59 -0.58 -0.49; O 1.84 0.41 1.08; Zn 0.33 1.39 1.69; O 1.00 0.87 -2.04; Zn -0.56 -0.25 -2.46; Ga -1.58 -2.03 0.14; In 2.35 -0.28 -1.01; In 1.46 -1.65 1.92; O -0.08 2.95 0.49; O 2.15 -2.09 -0.04; O -0.59 -2.60 1.61; O -1.17 0.92 2.74; Ga -2.66 0.35 1.90; O -2.87 1.67 0.45; O -3.00 -1.20 1.03", "imaginary_wavenumber_cm⁻¹": 176, "over_the_lowest_site_eV": {"r²SCAN": 1.06, "HSE06": 1.0, "DD-PBE0": 0.98, "HISS": 0.93, "HSE06, relaxed": 0.99}, "prefactor_from_r²SCAN's_lowest_site_THz": {"100 °C": 8.7, "200 °C": 11.0, "300 °C": 12.0, "400 °C": 13.0}, "share_of_the_network's_resistance_in_r²SCAN": {"100 °C": "28%", "400 °C": "13%"}}, {"step": "the proton moves to another O", "top": "a saddle", "sites": ["In2Ga", "InGa2Zn"], "H_moves_Å": 1.35, "film's_change": {"furthest_move": "O by 1.30 Å", "move_over_0.5_Å": "3 O", "bonds_broken": "1 Ga–O and 1 Zn–O", "bonds_made": "2 In–O"}, "hydrogen": [{"nearest_O_Å": 1.103, "next_O_Å": 1.39, "between_those_O_Å": 2.42, "nearest_O's_metals": "Ga at 1.86 Å (4 O), In at 2.08 Å (5 O)", "Bader_charge_e": 0.63}], "atoms_within_3.5_Å_of_the_moving_H_xyz": "H 0.00 0.00 0.00; O 0.94 0.03 -0.57; O -0.94 -0.65 0.80; Ga 1.59 -1.31 0.55; In -1.36 -1.95 -0.72; O -0.92 2.32 0.50; O 1.23 -0.93 2.30; In 0.95 -0.44 -2.60; O -2.28 -0.40 -1.63; Ga -0.73 -0.94 2.61; O 0.82 -2.83 -0.10; Ga -2.04 1.83 1.88; O -0.99 0.93 3.12; O 1.81 2.77 -1.14; In 1.09 3.22 0.81", "imaginary_wavenumber_cm⁻¹": 408, "over_the_lowest_site_eV": {"r²SCAN": 1.11, "HSE06": 1.12, "DD-PBE0": 1.14, "HISS": 1.21, "HSE06, relaxed": 1.12}, "prefactor_from_r²SCAN's_lowest_site_THz": {"100 °C": 190.0, "200 °C": 120.0, "300 °C": 87.0, "400 °C": 71.0}, "share_of_the_network's_resistance_in_r²SCAN": {"100 °C": "26%", "400 °C": "26%"}, "sets_the_barrier_in": ["r²SCAN", "HSE06", "DD-PBE0", "HSE06, relaxed"]}, {"step": "the proton moves to another O", "top": "a saddle", "sites": ["In3", "GaZn2"], "H_moves_Å": 1.83, "film's_change": {"furthest_move": "Ga by 0.26 Å"}, "hydrogen": [{"nearest_O_Å": 1.169, "next_O_Å": 1.3, "between_those_O_Å": 2.45, "nearest_O's_metals": "In at 2.14 Å (5 O), In at 2.19 Å (5 O), In at 2.31 Å (5 O)", "Bader_charge_e": 0.6}], "atoms_within_3.5_Å_of_the_moving_H_xyz": "H 0.00 0.00 0.00; O 1.07 -0.42 0.22; O -1.06 0.76 -0.04; In 1.66 1.44 -0.68; In 0.59 -0.02 2.32; Ga -2.34 -0.54 0.40; O -1.41 -1.14 1.92; Zn -1.32 1.15 -2.03; O 1.10 2.01 1.41; Zn -0.82 2.50 1.06; O 0.19 2.40 -1.75; O -2.85 -1.11 -1.21; In 2.98 -1.66 0.55; O -0.93 -0.26 -3.36", "imaginary_wavenumber_cm⁻¹": 905, "over_the_lowest_site_eV": {"r²SCAN": 1.13, "HSE06": 1.2, "DD-PBE0": 1.23, "HISS": 1.42, "HSE06, relaxed": 1.19}, "prefactor_from_r²SCAN's_lowest_site_THz": {"100 °C": 2200.0, "200 °C": 850.0, "300 °C": 490.0, "400 °C": 340.0}, "share_of_the_network's_resistance_in_r²SCAN": {"100 °C": "4%", "400 °C": "7%"}}, {"step": "the proton moves to another O", "top": "a saddle", "sites": ["InGa2", "Ga2Zn"], "H_moves_Å": 0.77, "film's_change": {"furthest_move": "O by 0.39 Å", "bonds_made": "1 In–O"}, "hydrogen": [{"nearest_O_Å": 1.17, "next_O_Å": 1.29, "between_those_O_Å": 2.42, "nearest_O's_metals": "Ga at 1.84 Å (4 O), Ga at 1.94 Å (5 O), Zn at 2.15 Å (5 O)", "Bader_charge_e": 0.61}], "atoms_within_3.5_Å_of_the_moving_H_xyz": "H 0.00 0.00 0.00; O -0.59 -0.81 -0.60; O 0.28 1.09 0.63; Ga -2.12 0.09 -0.13; Ga 0.09 2.26 -0.81; Ga 1.38 0.37 1.94; Zn 0.66 -0.83 -2.36; O 0.22 1.11 -2.34; O 1.37 -1.49 1.67; O -1.89 1.80 -0.84; Ga -0.34 -2.73 -0.41; O 1.46 -2.21 -1.17; O -2.41 0.43 1.63; O 3.05 0.12 0.74; Ga 2.68 -1.72 0.19; O 0.00 0.50 3.24; O -2.03 -2.69 0.60; O 1.88 2.63 -1.25", "imaginary_wavenumber_cm⁻¹": 738, "over_the_lowest_site_eV": {"r²SCAN": 1.1, "HSE06": 1.1, "DD-PBE0": 1.12, "HISS": 1.25, "HSE06, relaxed": 1.1}, "prefactor_from_r²SCAN's_lowest_site_THz": {"100 °C": 130.0, "200 °C": 66.0, "300 °C": 43.0, "400 °C": 32.0}, "share_of_the_network's_resistance_in_r²SCAN": {"100 °C": "0%", "400 °C": "0%"}, "sets_the_barrier_in": ["HISS"]}], "long-range_barrier_eV": {"r²SCAN": 1.11, "HSE06": 1.12, "DD-PBE0": 1.14, "HISS": 1.25, "HSE06, relaxed": 1.12}, "its_range_across_methods": {"eV": 0.14, "percent_of_their_mean": 12}, "that_barrier_plus_the_lowest_site's_formation_energy_eV": {"r²SCAN": -0.08, "HSE06": 0.12, "DD-PBE0": 0.53, "HISS": 0.53, "HSE06, relaxed": 0.16}, "level_(+1/−1)_between_the_lowest_forms,_with_H⁻_alone_at_−1,_from_the_conduction_edge_eV": {"r²SCAN": 1.01, "HSE06": 0.87, "DD-PBE0": 0.47, "HISS": 0.59, "HSE06, relaxed": 0.83}, "that_level_with_the_lower_of_H⁻_and_a_hydroxyl_beside_two_trapped_electrons_eV": {"r²SCAN": 0.65, "HSE06": 0.5, "DD-PBE0": 0.11, "HISS": 0.26, "HSE06, relaxed": 0.46}, "methods_agree_on_that_one's_sign": true, "diffusivity": {"100 °C": {"log10_of_D_in_cm²/s": {"r²SCAN": -15.5, "HSE06": -15.5, "DD-PBE0": -15.7, "HISS": -16.7, "HSE06, relaxed": -15.5}, "range_in_decades": 1.3, "log10_of_D_at_the_edge": "the same", "proton's_over_deuteron's_in_r²SCAN": 1.6}, "200 °C": {"log10_of_D_in_cm²/s": {"r²SCAN": -12.6, "HSE06": -12.6, "DD-PBE0": -12.8, "HISS": -13.6, "HSE06, relaxed": -12.5}, "range_in_decades": 1.1, "log10_of_D_at_the_edge": "the same", "proton's_over_deuteron's_in_r²SCAN": 1.5}, "300 °C": {"log10_of_D_in_cm²/s": {"r²SCAN": -10.7, "HSE06": -10.7, "DD-PBE0": -10.8, "HISS": -11.5, "HSE06, relaxed": -10.7}, "range_in_decades": 0.9, "log10_of_D_at_the_edge": "the same", "proton's_over_deuteron's_in_r²SCAN": 1.5}, "400 °C": {"log10_of_D_in_cm²/s": {"r²SCAN": -9.3, "HSE06": -9.4, "DD-PBE0": -9.5, "HISS": -10.0, "HSE06, relaxed": -9.4}, "range_in_decades": 0.7, "log10_of_D_at_the_edge": "the same", "proton's_over_deuteron's_in_r²SCAN": 1.4}}, "Arrhenius_fit_of_D": {"activation_energy_eV": {"r²SCAN": 1.03, "HSE06": 1.02, "DD-PBE0": 1.04, "HISS": 1.11, "HSE06, relaxed": 1.02}, "log10_of_D0_in_cm²/s": {"r²SCAN": -1.6, "HSE06": -1.7, "DD-PBE0": -1.7, "HISS": -1.8, "HSE06, relaxed": -1.7}}, "notes": ["The defect was undone at 67 minima of charge +1, and the film gained under 0.05 eV at each."], "run_times": ["rough r²SCAN relaxations of a search, in our DFT code (168 atoms): 41 s on 4 vCPUs (AMD EPYC).", "rough r²SCAN searches for saddles, from guesses or nudged elastic bands, with their descents, in our DFT code, 112 runs (169 atoms): 27 to 142 s each on one H200.", "rough r²SCAN searches for saddles, from guesses or nudged elastic bands, with their descents, in our DFT code, 8 runs (169 atoms): 32 to 87 s each on one H100.", "rough r²SCAN relaxations of a search, in our DFT code, 56 runs (168 atoms): 7 to 20 s each on one H200.", "rough r²SCAN relaxations of a search, in our DFT code (168 atoms): 10 s on one H100.", "rough r²SCAN searches for saddles, from guesses or nudged elastic bands, with their descents, in our DFT code, 21 runs (169 atoms): 66 to 557 s each on 8 vCPUs (AMD EPYC, Intel Xeon).", "rough r²SCAN relaxations of a search, in our DFT code, 15 runs (168 atoms): 29 to 101 s each on 8 vCPUs (AMD EPYC, Intel Xeon).", "r²SCAN relaxation and single point, in our DFT code, 7 runs (169 atoms): 13 to 21 s each on one H200.", "single points in HSE06, DD-PBE0, HISS, with the search for lower states, in our DFT code, 18 runs (169 atoms): 37 to 76 s each on one H200.", "HSE06 relaxation and single point, in our DFT code, 7 runs (169 atoms): 20 to 31 s each on one H200.", "the whole cell's rough r²SCAN force constants, by finite differences, in our DFT code, 19 runs (169 atoms): 121 to 187 s each on one H200.", "r²SCAN saddle search and single point, in our DFT code, 11 runs (169 atoms): 13 to 22 s each on one H200.", "HSE06 saddle search and single point, in our DFT code, 12 runs (169 atoms): 28 to 51 s each on one H200.", "r²SCAN saddle search and single point, in our DFT code (169 atoms): 16 s on one H100.", "single points in HSE06, DD-PBE0, HISS, with the search for lower states, in our DFT code, 9 runs (169 atoms): 39 to 54 s each on one H100.", "the molecule H₂ in each method, in our DFT code (2 atoms): 50 s on one H200.", "r²SCAN saddle search and single point, in our DFT code, 8 runs (169 atoms): 225 to 597 s each on 8 vCPUs (AMD EPYC, Intel Xeon).", "HSE06 saddle search and single point, in our DFT code, 8 runs (169 atoms): 27 to 38 s each on one H100.", "the whole cell's rough r²SCAN force constants, by finite differences, in our DFT code, 8 runs (169 atoms): 133 to 179 s each on one H100."]}